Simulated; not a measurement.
{"formula": "UTe4Cl6", "space_group": "C2/m", "property": "electric field gradients and quadrupole couplings", "method": {"name": "r²SCAN+rVV10", "program": "dft", "known_error": "In our tests on 74 crystals, none a known magnet or with a U, 83 quadrupole couplings lay typically 10% from the measured ones, but small ones can be far off, and in four salts with nearly degenerate d orbitals Fe's Mössbauer splittings were mostly 1.6 to 3 times too large."}, "notes": ["The gradients are for atoms at rest. Vzz is the tensor's principal value of largest size. A coupling is the size of eQVzz/h, for the isotope's tabulated quadrupole moment Q (Stone, IAEA, INDC(NDS)-0833, 2021). A site's number counts its element's sites in the structure's order.", "Spin–orbit coupling is left out, which can move the gradients at and beside U and Te. In our tests it moved some heavy elements' by next to nothing, and Bi's in Bi₂Se₃ by over half.", "The gradients are those of the magnetic state, whose order, uneven filling of the orbitals or slight distortion can give a site a gradient or an asymmetry that the structure's symmetry forbids. Where it makes a site's atoms differ, the largest is given. An NQR line leaves out the hyperfine field of that order, which would split it.", "The remaining notes are on the crystal's structure and ground state.", "A partly filled 5f shell has several states in r²SCAN, and a calculation can end in one that is up to 0.1 eV per atom above the lowest, with another gap and another ranking of the magnetic orders.", "The ground state's moments on uranium are the spins alone, without the orbital moments that spin–orbit coupling brings. The real moments on uranium, and their order, may be quite different, or they may vanish.", "r²SCAN+rVV10 can give a metal moments that are too large, or that the real one lacks, and can choose the wrong order."], "caution": "Some of these results are doubtful; see the notes after them.", "structure": {"cell": {"a": 11.678, "b": 10.104, "c": 6.751, "beta": 110.83}, "sites": [["U", "2a", 0, 0, 0], ["Te", "4h", 0, 0.3102, 0.5], ["Te", "4i", 0.4125, 0, 0.6907], ["Cl", "4i", 0.1237, 0, 0.7519], ["Cl", "8j", 0.1474, 0.1845, 0.2273]], "relaxed_in": "r²SCAN+rVV10", "starting_structure": "a calculated one from the Alexandria database"}, "values": {"sites": {"U": {"Vzz_1e21_V_per_m2": null}, "Te1": {"Vzz_1e21_V_per_m2": -53.5, "asymmetry": 0.54}, "Te2": {"Vzz_1e21_V_per_m2": -41.1, "asymmetry": 0.68}, "Cl1": {"Vzz_1e21_V_per_m2": 3.63, "asymmetry": 0.38, "Vzz_axis": "towards a neighbouring U", "isotope": "35Cl", "quadrupole_coupling_size_MHz": 7.16, "highest_NQR_line_MHz": 3.67}, "Cl2": {"Vzz_1e21_V_per_m2": 3.79, "asymmetry": 0.81, "Vzz_axis": "at 30° to its shortest bond (to U)", "isotope": "35Cl", "quadrupole_coupling_size_MHz": 7.49, "highest_NQR_line_MHz": 4.13}}}, "ground_state": {"method": "r²SCAN+rVV10", "program": "dft", "energy_above_hull_meV_per_atom": 31, "magnetic_order": "ferromagnetic", "kind_of_order_is_decided_in_this_method": false}, "notes_on_the_results": {"notes": ["In 10²¹ V/m², Vzz comes out as +9.76 (asymmetry 0.13) at U. That isn't given as a value, since the f shell may be partly filled, and this calculation can't be relied on for which of its orbitals are filled.", "By Löwdin's projections, Cl1's p orbital along the axis of Vzz holds 1.72 electrons, and the two across it 1.82 each on average; Cl2's p orbital along the axis of Vzz holds 1.75 electrons, and the two across it 1.83 each on average. These counts move charge from anions to cations, so they compare only between sites with like neighbours, and to about 0.03 electron. In our tests an imbalance of under 0.2 electron followed the gradient poorly.", "At Te1 and Te2, a coarser mesh of k-points may change the gradient by up to a quarter, or by 0.04 × 10²¹ V/m² where it is small.", "Where the asymmetry is near 1, Vzz's sign and axis say little.", "The remaining notes are on the crystal's structure and ground state.", "The magnetic order is undecided, since the lowest states are too close to rank with confidence.", "A distortion to a lower symmetry strains the crystal by up to 1.0% and shifts atoms by up to 0.02 Å, which is averaged out in the structure that is given.", "r²SCAN puts the filled 5f levels of uranium too high and the empty ones too low, which can close a gap, and then makes its magnetic order unreliable. Such salts are usually insulators, so the real crystal may well have a gap.", "Spin–orbit coupling takes the ground state's density of states at the Fermi level from 0.48 to 0.58 per eV per atom."]}, "run_times": {"this_property": ["r²SCAN+rVV10 single point with electric field gradients, with its SCF unconverged, 2 runs (22 atoms, spin-polarised): 16 min (144 k-points) and 39 min (280 k-points) on 16 vCPUs (Intel Xeon).", "r²SCAN+rVV10 single point with electric field gradients, 2 runs (22 atoms, spin-polarised): 8.0 min (144 k-points) and 22 min (280 k-points) on 16 vCPUs (Intel Xeon).", "r²SCAN+rVV10 single point, with its SCF unconverged (22 atoms, 144 k-points, spin-polarised): 20 min on 16 vCPUs (Intel Xeon).", "r²SCAN+rVV10 single point (22 atoms, 144 k-points, spin-polarised): 64 min on 32 vCPUs (Intel Xeon).", "Together these used 62 vCPU-hours."]}}